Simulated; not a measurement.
{"material": "amorphous Ta₇₀Si₂₀Ti₁₀ oxide", "family": "optical oxide films and glasses", "design": {"base": "Ta", "second": "Si", "second_percent": 20, "third": "Ti", "third_percent": 10, "fourth": null, "fourth_percent": 0}, "nominal_atomic_percent": {"O": 70.15, "Si": 5.97, "Ta": 20.9, "Ti": 2.99}, "method": "The learned potential PET-MAD-S 1.6 cooled 6 melts of about 100 atoms (starting temperature 3800 to 4400 K) at 85 to 97 K/ps, with its pressure corrected to DFT's, to 45% of their starting temperature, and then to 300 K in a few ps. r²SCAN+rVV10 then relaxed each glass's atoms and volume at 0 K. Springs kept the hot anions from pairing. So fast a quench leaves more disorder than a real glass has, and the composition may really crystallise or unmix. VASP then calculated the cells in r²SCAN+rVV10 at one k-point, without spin. A cell counts as relaxed if no force is over 0.15 eV/Å. A learned potential proposes how the ions follow a strain or a field, and directions in which it slides are pinned. That can leave one cell's modulus a fifth too high. The moduli are Voigt's averages, an upper bound. Neighbours are counted within 1.32 times the cation's usual distance to its three nearest anions, and their means are over the cations. The mean bond length averages each kind of bond's median. The formation energy is from the elements' crystals and molecules, whose runs had their own cutoff and k-meshes, with no correction. The electrons' responses are plain r²SCAN's. The spectrum is of independent electrons on a finer mesh, with the empty bands raised by HSE06's shift. Tauc's line is fitted where α is 30,000 to 200,000 per cm, and no gap is given where it ends well below the cells' lowest transitions. The index is at 633 nm, from ε∞ in a finite field, with that spectrum's dispersion.", "check_against_measurements": {"summary": "Against measurements on dense films and bulk glasses of oxides and oxynitrides, this method's mean error, and its root-mean-square error in a change, were: density 1% low and 5% (45 cases); Young's modulus 18% low and 21% (29 cases); index 1% high and 3% (34 cases); dielectric constant κ 3% low and 37% (76 cases); Tauc gap 13% low and 23% (31 cases, and 1 with no value). Over amorphous materials of all sorts, they were 1% high and 2% for 50 bond lengths, and 1% high and 13% for 53 coordination numbers. No formation energy or thermal conductivity was compared.", "properties": {"density": {"bar": "met", "least_change_taken_as_resolved": "12%"}, "Young's modulus": {"bar": "missed, with an error in a change of 21% (23% among films), against a bar of 11% and 64% for predicting no change", "least_change_taken_as_resolved": "26%"}, "refractive index": {"bar": "missed, with an error in a change of 4.1% among films, against a bar of 3.5% and 19% for predicting no change", "least_change_taken_as_resolved": "7%"}, "dielectric constant κ": {"bar": "missed, with an error in a change of 37% (45% among films), against a bar of 15% and 90% for predicting no change", "least_change_taken_as_resolved": "57%"}, "Tauc gap": {"bar": "missed, with an error in a change of 23%, against a bar of 9% and 39% for predicting no change", "least_change_taken_as_resolved": "26%"}, "mean bond length": {"bar": "missed, with an error in a change of 2.7% among films, against a bar of 2% and 22% for predicting no change", "least_change_taken_as_resolved": "4%"}, "mean coordination number": {"bar": "missed, with an error in a change of 13% (15% among films), against a bar of 10% and 69% for predicting no change", "least_change_taken_as_resolved": "17%"}}}, "density_g_per_cm3": {"mean": 6.088, "standard_error": 0.14, "cells": 6}, "youngs_modulus_gpa": {"mean": 88.116, "standard_error": 5.253, "cells": 6}, "refractive_index": {"mean": 1.965, "standard_error": 0.03, "cells": 4}, "static_dielectric_constant": {"mean": 14.266, "standard_error": 1.066, "cells": 4}, "tauc_gap_ev": {"mean": 4.664, "standard_error": 0.048, "cells": 4}, "mean_coordination": {"mean": 5.217, "standard_error": 0.033, "cells": 6}, "mean_bond_length_angstrom": {"mean": 1.89, "standard_error": 0.004, "cells": 6}, "formation_energy_ev_per_atom": {"mean": -3.026, "standard_error": 0.007, "cells": 6}, "reuss_lower_bound_on_youngs_modulus_gpa": 80.902, "neighbours": {"O": {"Si": {"number": 0.34, "median_distance_angstrom": 1.621}, "Ta": {"number": 1.667, "median_distance_angstrom": 1.948}, "Ti": {"number": 0.213, "median_distance_angstrom": 1.871}}, "Si": {"O": {"number": 4.0, "median_distance_angstrom": 1.621}}, "Ta": {"O": {"number": 5.595, "median_distance_angstrom": 1.948}}, "Ti": {"O": {"number": 5.0, "median_distance_angstrom": 1.871}}}, "spectrum": {"note": "Near and below the gap it includes the defect states that so fast a quench leaves.", "photon_energy_ev": [3.7, 4.2, 4.7, 5.2, 5.7, 6.2, 6.7, 7.2, 7.7], "epsilon_2": [0.0, 0.0, 0.044, 0.646, 2.211, 3.717, 4.383, 4.553, 4.174]}, "notes_on_the_results": {"remarks": ["HSE06's highest filled and lowest empty levels at Γ, which may be a defect's, lie 4.65, 4.64, 4.42, 4.90 eV apart in the cells. It puts the six levels on each side of the gap 1.14 eV further apart, on average, than r²SCAN does.", "Tauc's line is fitted to the cells' mean r²SCAN spectrum of independent electrons, raised by that much, where α is 30,000 to 200,000 cm⁻¹. α first reaches 10,000 cm⁻¹ at 4.85 eV and 100,000 cm⁻¹ at 5.35 eV.", "The cells' own indices are 1.872, 2.002, 1.997, 1.983, and those cells' mean density is 5.982 g/cm³."]}, "run_times": ["melt and quench on the learned potential PET-MAD-S 1.6 (with VASP's single points, to correct its pressure), 6 runs (97 to 104 atoms): 7,123 to 11,024 s each on 4 vCPUs (AMD EPYC).", "r²SCAN+rVV10 relaxation in VASP, 6 runs (97 to 104 atoms): 714 to 3,925 s each on 16 vCPUs (AMD EPYC).", "r²SCAN response to a field in VASP, 4 runs (97 to 104 atoms): 2,744 to 3,078 s each on 16 vCPUs (AMD EPYC).", "r²SCAN response to a field in VASP (again, by damped steps, as the Born charges had missed their sum rule), 2 runs (97 atoms): 3,798 to 6,361 s each on 16 vCPUs (AMD EPYC).", "r²SCAN+rVV10 force constants in VASP, 4 runs (97 to 104 atoms): 510 to 1,220 s each on 16 vCPUs (AMD EPYC, Intel Xeon).", "r²SCAN+rVV10 elastic constants in VASP, 6 runs (97 to 104 atoms): 1,099 to 1,867 s each on 16 vCPUs (AMD EPYC).", "HSE06 levels in VASP, 4 runs (97 to 104 atoms): 201 to 506 s each on 16 vCPUs (AMD EPYC, Intel Xeon).", "r²SCAN optical spectrum in VASP, 4 runs (97 to 104 atoms): 913 to 1,314 s each on 16 vCPUs (AMD EPYC)."]}